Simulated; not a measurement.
{"film": "CuAl2", "face": "θ-CuAl₂(101)", "precursor": "[CuI]3", "co_reactants": ["AlCl3", "H2"], "about": "A calculated cycle of thermal atomic layer deposition (ALD), in growth on one face of the film itself, so it says nothing of nucleation on another material. Its values are calculated, and use a measurement only where they say so. The precursor and the process may never have been tried, and volatility wasn't calculated. * marks an adsorbed species, (g) a gas and (s) a solid. Formulas show which atoms are joined, and no multiple bonds.", "caveat": "In rev-vdW-DF2's tests of this slab with Cl, CO and an adatom, a finer k-mesh than the energies' moved an energy of adsorption by up to 0.03 eV (2.5%), a wider cell (where the site was the same) by 0.01 eV (1.1%), and more held layers by 0.11 eV (10.4%), where the percentages are of those energies' mean size. By rev-vdW-DF2's static energies this ending would take up more Al even at the film's Al-poor limit, so a lone fragment here binds to a face that would probably be partly covered. The film is taken to be this form of the crystal, though it may grow in another, or be amorphous.", "series": ["Thermal ALD on θ-CuAl₂(101) with AlCl3 and then H2, in which the metal's precursor changes", "Thermal ALD on θ-CuAl₂(101) from [CuI]3, in which the co-reactant changes", "Thermal ALD from [CuI]3 and AlCl3 and then H2, in which the film or its face changes"], "conditions": "[CuI]3 at 10 Pa for 2 s, then AlCl3 at 100 Pa for 10 s, then H2 at 100 Pa for 10 s, each followed by 5 s in vacuum. Single CuI units are in equilibrium with larger molecules, which are taken to land as such units with no barrier. Single AlCl3 units are in equilibrium with larger molecules, which are taken to land as such units with no barrier.", "method": {"slab": "The slab was cut from the crystal at rev-vdW-DF2's lattice (a = 6.044, c = 4.870 Å), and is 6.3 Å thick, with its lowest 42% of atoms held and Al and Cu outermost. In rev-vdW-DF2 its surface energy is 20% above that of the lowest face that was tried, (001), at chemical potentials midway between those of the film's equilibria with its two neighbouring solids.", "dft": "Plane-wave PAW DFT in our DFT code. Each adsorbed fragment and each step was calculated alone on a slab about 11 to 14 Å wide. Learned potentials proposed poses and paths, and rev-vdW-DF2 gave the structures and the adsorbates' harmonic vibrations. r²SCAN+rVV10, optB88-vdW and RPBE are single points on those. optB88-vdW is close kin to rev-vdW-DF2, so their agreement shows little. RPBE has no dispersion, and can leave a molecule unbound on those structures, which acts as a false barrier to its landing, so its kinetics means little for bulky precursors.", "network": "The steps were listed by rule: the loss of each ligand, the scissions of small fragments, chosen transfers of H and of ligands, and the ways to volatile products. A step outside that list may be faster. A metal complex or silane that any of our cycles doses is taken only in the pose in which it lands, even where a step makes it on the face. Some have a form that is lower by 0.2 to about 2 eV, so such a step can be far too slow. The co-reactant by itself runs on all this cycle's steps, which depend on the precursor's ligands, so its own deposit, and whether growth counts as self-limited, can differ greatly between cycles on one face.", "rates": "Harmonic transition-state theory, on the adsorbates' own modes less a saddle's lowest, with those under 50 cm⁻¹ raised to that, and ideal gases with their full entropy. There's no tunnelling, and equivalent paths count once. Diffusion and a molecule's landing in its adsorbed state are assumed to have no barrier. An atom joins or leaves a solid, with no barrier, as a bare adatom. On a flat face a lone one usually lies well above the solid, so the last ligand may leave more easily at a real step or island. A metal atom can also do so with one of the face's O, as at a kink, and in a further run with one halogen. Either can give etching, which may or may not be real. Where DFT's layers of a compound film's own elements, or of Al or Zn, gather into islands, atoms also pass straight between those and the solids, which can speed etching as well as growth, though a step's values are a lone adatom's. Other atoms first have to leave theirs.", "simulation": "Our own mean-field rate equations, with 15 sites a nm² and nothing fitted to measurements, ran from the clean face for up to 100 cycles. Residues can go on building up for thousands, so even a growth that isn't marked as still changing may later fall, or stop. By-products never return, one with a metal, Si or B but no C or H leaves no faster than its vapour pressure in that functional allows (where it isn't also a reactant, and the calculated solids and 100 Pa of O2 can make it up; RPBE's is often many powers of ten above the others', and can give false etching), and the face keeps its structure. In a cycle, residues stay on top and block the face, and a solid that their chemical potentials favour is only noted. The precursor was also run by itself, on the steps that all its cycles on this face share, and once more with its metal's carbides, nitrides, oxides and phosphides free to grow and one atomic layer of the film within reach. Any carbon of its own can also become graphite, with no barrier, in a third such run, and in no other. In those three its own O, and its N except on a nitride, are crowded as its other fragments are. No other solid has a surface of its own, so the model can miss the growth of an oxide that ends a real window. The cycles ended sooner only where they repeated exactly, or were very slow to integrate. Any others are marked as still changing if their deposit varied by over 5% plus 0.005 atoms a nm² in the last 30, unless they swing. A swing's mean can depend on the time steps. The metal and each calculated compound of the film's two elements can grow, with no barrier to nucleation or to mixing, though a bare metal atom reaches a compound only through its pure solid, and one atomic layer of the earlier film can react in each cycle, or in the whole of a reactant's run by itself. Many windows rest on that depth. Bare foreign adatoms that are under 1e-20 a site name no solid, unless the face also holds islands of them, or bare carbon chains.", "crowding": "A fragment's binding weakens as in DFT's layers of it, or of one with the same two or more atoms other than H, and steeply beyond the densest, which a small cell can make too sharp for a large ligand. Any other, and NH3, is raised by the layer's spreading pressure times its van der Waals footprint, and if it's volatile by at most its binding. Any attraction in DFT's layers is left out, unless single atoms gather into islands. A gas with a calculated vapour pressure counts as volatile above 1e-4 Pa, a sharp switch that can itself start or stop the growth. Only this cycle's own layers lend their curves, so another cycle on this face may crowd the same fragment differently. A molecule that may lie on top of the layer takes almost no room, so one that evaporates slowly can pile up past a layer. A metal complex's saddle is raised as its reactants are, and any other by the mean of its two sides. There are no hydrogen bonds between unlike species, so NH3 and H2O are hindered too much. In 5678 of our rev-vdW-DF2 calculations of a fragment or a saddle in a layer of another, made after this rule was chosen, the mean rise was 0.52 eV, and 0.80 eV by this rule, whose mean error was 0.50 eV (77% of the rises' mean size). 40% of those layers were of O, CO, Cl or F, and 75% on pure metals. A full layer can jam, since a step's products need their whole size in it, which can give a false lack of growth. Growth can be very sensitive to those sizes: making one residue 7% smaller cut one cycle's a hundredfold, and giving fragments that differ only in H their own sizes, in place of one, moved some onsets by over 200 K, in several functionals alike. The model also assumes that H crowds only H, that bare metal atoms crowd only each other, that a co-reactant's own O, N, halogen, Si, B, Al or Zn species crowd only each other (but for O beside a halide or oxide precursor), and that all the rest crowd each other. In DFT's layers those groups do crowd each other. The assumption stands in for a real layer's defects and for reactions on top of it, so the groups' amounts can add up to more than a real face holds. One further run has a single group."}, "checks_against_measurements": ["This model missed our pass mark against published processes (70% of each outcome right, and temperatures within 50 K, better than guessing their median and 75% in order). So did an earlier version, whose cases guided its changes. It ran at its own doses, on flat faces, and is fitted to no case, but wasn't built blind to any. Growth counted, self-limited or not, at any temperature that the paper tried, unless one foreign solid stayed favoured. The figures are rev-vdW-DF2's. Its new cases are too few for a pass. Of 6 processes that grew the metal, it grew it in 3, but all of those are just old cases with one more dose. In 6 that grew an oxide or a nitride, it grew no metal, but nothing else either. For 7 precursors, its temperatures of decomposition were a mean 219 K from the published ones (42% of the absolute temperature; +162 K with its sign), or 120 K (23%; +40 K) if their carbon can become graphite, against 85 K for guessing their median. Many of the published ones are only upper bounds, and one is disputed. On the old cases, which are no test of the changes, it grew the metal in 19 of the 24 that did (RPBE in 4, and rev-vdW-DF2 in 2 if every adsorbate crowds every other), and wrongly in 3 of the 11 that didn't. It was off by 78 K (16%; +58 K) in 18 lowest reported temperatures of growth, against 47 K for guessing, and by 267 K (50%; +255 K) in 8 of decomposition, or 126 K (24%; +37 K) with graphite, against 86 K. Temperatures outside 50 to 650 °C count as those ends, and without graphite 9 of the 15 precursors didn't decompose below 650 °C. Most of the processes that grew the metal burn the ligands of Ru, Rh or Ir, and none confirms the model's growth from a chloride, or of a silicide or an aluminide.", "The model also missed our pass mark on published processes for Co, Cu, Ni, Pt, W and four nitrides, with no silicide or aluminide among them. They were listed beforehand, but the model was then changed after runs on closely related cycles, and a few weren't calculated. In rev-vdW-DF2 it grew the metal in 13 of 15 that did (7 if every adsorbate crowds every other, and 4 in RPBE), though two of those were only a Cu precursor's own decomposition. The count stayed at 13 until more of nitrogen's steps were added, which made it 14, but that came after these results had been seen, so the gain is no test. It grew the metal in just 2 of 12 more that had been set aside as poorer tests. It grew a conducting nitride in 2 of 10 that did, and only from 450 °C. Of 28 that gave an oxide, another nitride or nothing, it wrongly grew the conductor in 11 (4 with that crowding), and nothing in 14. With O₂ or O₃ as the only co-reactant, all 12 processes of Co, Cu, Ni and W really gave oxides, but it gave the metal in 7. It was off by a mean 122 K (23% of the absolute temperature; +89 K with its sign) in 11 lowest reported temperatures of growth, most of all on the nitrides, against 79 K for guessing their median. In 11 temperatures of decomposition, many only bounds and none on Cu or Ni, it was off by 264 K (51%; +264 K), or 135 K (26%; +84 K) with graphite, against 66 K. Those figures count as 650 °C the 2 that didn't grow below that, and the 7 that didn't decompose (1 with graphite).", "Against the tabulated enthalpies of 26 whole reactions of 12 precursors (halides, carbonyls and RuO₄), for each molecule of precursor, the mean absolute error was 1.57 eV (47% of the mean size) in rev-vdW-DF2, 1.59 (47%) in r²SCAN+rVV10, 1.94 (57%) in optB88-vdW and 1.76 (52%) in RPBE. Every one was too far uphill in every method, so the methods' spread doesn't show this error. VASP repeated three of them in all but RPBE, and was a further 0.05 to 0.36 eV uphill (2% to 13% of the error). In rev-vdW-DF2, 93 differences between them of over 0.3 eV (5.1 on average) were 15% off, and 95% had the right sign. So rev-vdW-DF2 missed our pass mark (0.5 eV and 15%). For 3 that burn two precursors' ligands, the mean absolute error was 5.53 eV (8.9% of the mean size) in rev-vdW-DF2, 4.46 (7.1%) in r²SCAN+rVV10, 5.67 (9.1%) in optB88-vdW and 4.88 (7.8%) in RPBE. So rev-vdW-DF2 missed our pass mark (the same).", "Against 15 barriers of small molecules on Ru, Rh, Ir and NiAl, derived from measurements (three are those of functionals that match molecular beams, one of them RPBE), the mean absolute error was 0.41 eV (46% of the mean size) in rev-vdW-DF2, 0.50 (55%) in r²SCAN+rVV10, 0.35 (39%) in optB88-vdW and 0.16 (18%) in RPBE. On average rev-vdW-DF2 put the 7 from the gas 0.56 eV (77%) too low, the 5 splittings on the surface 0.29 eV (31%) too low and the 3 recombinations 0.28 eV (22%) too high. In rev-vdW-DF2, 29 differences between them of over 0.2 eV (0.87 on average) were 58% off, and 86% had the right sign. So rev-vdW-DF2 missed our pass mark (0.2 eV and 25%, with differences under 50% off and 85% right in sign). RPBE met it. Trends between faces are barely tested. No measured case had a halogen, a precursor or a large ligand, or was on Mo or a silicide.", "Against 9 binding energies of H, O and small molecules on Ru, Rh and Ir, derived from measurements, the mean absolute error was 0.33 eV (29% of the mean size) in rev-vdW-DF2, 0.49 (43%) in r²SCAN+rVV10, 0.33 (29%) in optB88-vdW and 0.29 (25%) in RPBE. In rev-vdW-DF2, all of them were too strong. RPBE's error is mostly that of NH₃ and two alkanes, which it binds too weakly or not at all. In rev-vdW-DF2, 7 differences between them of over 0.2 eV (0.61 on average) were 25% off, and 100% had the right sign. So rev-vdW-DF2 missed our pass mark (0.2 eV and 25%, with differences under 50% off and 85% right in sign). Trends between faces are barely tested. No measured case had a halogen, a precursor or a large ligand, or was on Mo or a compound."], "this_network": {"fragments": 31, "steps": {"with a saddle": 38, "with an estimated top": 3, "dropped, since a fragment of theirs falls apart by itself": 2}, "layers": 6}, "how_steps_are_given": "Each functional's list is the reaction energy and the barrier (electronic, in eV), and log10 of the rate constant per second at 200, 300 and 400 °C. All are for the bare face, and count from reactants that lie apart, so crowding changes them. A rate is the constant times each reactant's coverage, and a landing's is for one site at its dose's pressure. The bonds and the prefactor are rev-vdW-DF2's, and the prefactor goes with the electronic barrier at 300 °C. The lists of fastest steps rank only scissions, chosen transfers and desorption, and not additions or most other reverse steps, which may be faster.", "cycle": {"simulation": "rev-vdW-DF2's at 50 °C", "outcome": "unlimited growth, off the film's composition, with solid CuI favoured", "its last cycle's balance for each Cu atom, to two figures, without traces but with side reactions, which an endless supply of gas can make huge": "0.33 [CuI]3(g) → Cu(s) + 0.49 I2(g)", "doubt": "For its gases to leave at 50 °C, the model's crowding has to weaken their binding: I2's by at least 2.4 eV. On a real face they may stay, or react in another way.", "route": "One closed route along that cycle's net flows, for one unit of Cu. Others run beside it, so its net reaction needn't be the balance. On balance this route takes up no AlCl3 and H2.", "net": {"reaction": "1/3 [CuI]3(g) → Cu(s) + 1/2 I2(g)", "electronic energy, and free energy at 200, 300 and 400 °C with each gas at 1 bar, in eV": {"rev-vdW-DF2": [0.11, 0.09, 0.09, 0.09], "r²SCAN+rVV10": [0.06, 0.04, 0.04, 0.04], "optB88-vdW": [0.14, 0.12, 0.12, 0.12], "RPBE": [0.4, 0.38, 0.37, 0.37]}, "agreement": "The functionals agree on the sign at 300 °C, where they differ by up to 0.33 eV, or 213% of its mean size.", "by_other_methods": {"about": "Enthalpy at 298 K, partly from measurement. The gases and the solid's free atoms are in each method, in Gaussians, with rev-vdW-DF2's vibrations. The atoms condense by their elements' measured enthalpies of sublimation (CRC Handbook, 2000), and a compound forms from its elements in rev-vdW-DF2. It has no spin–orbit coupling, whose lowering of a heavy atom would put deposition further downhill. No rate or simulation uses it. Against the tabulated enthalpies of 12 reductions of gaseous halides and oxides by H₂, the mean absolute error was 0.46 eV (20% of the mean size) in ωB97M-V, 0.55 (23%) in ωB97M(2) and 0.35 (15%) in CCSD(T). So ωB97M-V missed our pass mark (0.5 eV and 15%). On the 26 reactions by which the slabs' methods were checked, the mean absolute error was 0.72 eV (21% of the mean size) in ωB97M-V, 0.85 (25%) in ωB97M(2) and 0.32 (9.4%) in CCSD(T). On the 3 that burn ligands, the mean absolute error was 1.68 eV (2.7% of the mean size) in ωB97M-V, 1.68 (2.7%) in ωB97M(2) and 0.32 (2.1%) in CCSD(T) (on the 1 that gave a value). No scored case had Rh or Ir.", "enthalpy_at_25_°C_eV": {"CCSD(T)": 0.59, "ωB97M-V": 0.39, "ωB97M(2)": 0.63}}}, "doses": [{"dose": "[CuI]3", "sum": "1/3 [CuI]3(g) → Cu(s) + 1/2 I2(g)", "steps": [{"step": "[CuI]3(g) → 3 CuI*", "times": "1/3", "rev-vdW-DF2": [-4.59, 0.0, 3.5, 3.5, 3.5], "r²SCAN+rVV10": [-5.46, 0.0, 3.5, 3.5, 3.4], "optB88-vdW": [-4.44, 0.0, 3.5, 3.5, 3.4], "RPBE": [-3.01, 0.0, 3.5, 3.5, 3.5]}, {"step": "CuI* → Cu* + I*", "rev-vdW-DF2": [-0.1, 0.03, 11.8, 11.8, 11.9], "r²SCAN+rVV10": [-0.11, 0.05, 11.6, 11.7, 11.8], "optB88-vdW": [-0.11, 0.02, 11.9, 11.9, 12.0], "RPBE": [-0.14, 0.03, 11.8, 11.9, 11.9], "bonds_at_the_saddle": "Cu–I 3.33 Å", "log10_prefactor": 12.1}, {"step": "2 I* → I2(g)", "times": "1/2", "note": "No minimum was found for I2*, whose pieces stand for it.", "rev-vdW-DF2": [3.49, 3.49, -20.9, -14.6, -10.2], "r²SCAN+rVV10": [3.94, 3.94, -25.8, -18.6, -13.6], "optB88-vdW": [3.51, 3.51, -21.2, -14.9, -10.4], "RPBE": [2.81, 2.81, -13.7, -8.7, -5.1], "log10_prefactor": 16.0}, {"step": "Cu* → Cu(s)", "reaction_energy_eV": {"rev-vdW-DF2": 0.0, "r²SCAN+rVV10": 0.02, "optB88-vdW": -0.02, "RPBE": 0.13}}]}]}, "competing_reactions": {"fastest_steps_of_each_reactant_and_ligand": {"CuI*": [{"step": "CuI* → Cu* + I*", "values": "as above"}, {"step": "AlCl2* + CuI* → AlCl2I* + Cu*", "note": "Its top is the highest of several saddles.", "rev-vdW-DF2": [0.03, 0.18, 9.8, 10.1, 10.4], "r²SCAN+rVV10": [0.06, 0.35, 8.0, 8.7, 9.1], "optB88-vdW": [-0.01, 0.12, 10.4, 10.6, 10.8], "RPBE": [0.02, 0.18, 9.8, 10.1, 10.3], "bonds_at_the_saddle": "Cu–I 3.74 Å, Al–I 2.59 Å", "log10_prefactor": 11.7}, {"step": "CuI* + Al* → AlI* + Cu*", "rev-vdW-DF2": [0.1, 0.32, 9.1, 9.7, 10.1], "r²SCAN+rVV10": [0.23, 0.52, 6.9, 7.9, 8.6], "optB88-vdW": [0.05, 0.29, 9.4, 9.9, 10.3], "RPBE": [-0.15, 0.26, 9.7, 10.2, 10.5], "bonds_at_the_saddle": "Cu–I 3.11 Å, I–Al 2.81 Å", "log10_prefactor": 12.5}, {"step": "CuI* → CuI(g)", "rev-vdW-DF2": [3.29, 3.29, -18.4, -12.5, -8.3], "r²SCAN+rVV10": [3.84, 3.84, -24.3, -17.3, -12.5], "optB88-vdW": [3.23, 3.23, -17.8, -12.0, -7.9], "RPBE": [2.54, 2.54, -10.5, -5.9, -2.8], "log10_prefactor": 16.4}], "AlCl3*": [{"step": "AlCl3* → AlCl2* + Cl*", "rev-vdW-DF2": [0.02, 0.07, 12.1, 12.2, 12.3], "r²SCAN+rVV10": [0.01, 0.05, 12.3, 12.4, 12.4], "optB88-vdW": [0.06, 0.06, 12.1, 12.3, 12.3], "RPBE": [0.02, 0.05, 12.3, 12.4, 12.4], "bonds_at_the_saddle": "Al–Cl 3.07 Å", "log10_prefactor": 12.8}, {"step": "AlCl3* + CuI* → AlCl3I* + Cu*", "note": "Its top isn't a converged saddle, but is held where a learned potential's was. In DFT further bonds parted beyond its top.", "rev-vdW-DF2": [0.57, 0.78, 4.2, 5.7, 6.7], "r²SCAN+rVV10": [0.81, 1.01, 1.7, 3.6, 4.9], "optB88-vdW": [0.55, 0.74, 4.6, 6.0, 7.0], "RPBE": [0.76, 0.96, 2.3, 4.1, 5.3], "log10_prefactor": 12.5}, {"step": "AlCl3* → AlCl3(g)", "rev-vdW-DF2": [1.56, 1.56, 0.1, 2.8, 4.7], "r²SCAN+rVV10": [1.78, 1.78, -2.2, 0.9, 3.1], "optB88-vdW": [1.61, 1.61, -0.4, 2.4, 4.3], "RPBE": [0.78, 0.78, 8.4, 9.7, 10.6], "log10_prefactor": 16.6}], "H2*": [{"step": "H2* → H2(g)", "rev-vdW-DF2": [0.04, 0.04, 11.5, 11.4, 11.4], "r²SCAN+rVV10": [0.04, 0.04, 11.6, 11.5, 11.4], "optB88-vdW": [0.06, 0.06, 11.4, 11.3, 11.3], "RPBE": [-0.01, 0.0, 12.1, 11.9, 11.7], "log10_prefactor": 11.8}, {"step": "H2* → 2 H*", "rev-vdW-DF2": [-0.45, 0.68, 3.5, 4.6, 5.3], "r²SCAN+rVV10": [-0.78, 0.42, 6.2, 6.8, 7.3], "optB88-vdW": [-0.41, 0.79, 2.3, 3.6, 4.5], "RPBE": [-0.34, 0.83, 2.0, 3.3, 4.3], "bonds_at_the_saddle": "H–H 1.23 Å", "log10_prefactor": 10.6}, {"step": "H2* + I* → HI* + H*", "rev-vdW-DF2": [1.23, 1.29, -2.7, -0.6, 1.0], "r²SCAN+rVV10": [1.26, 1.32, -3.1, -0.9, 0.7], "optB88-vdW": [1.26, 1.35, -3.4, -1.1, 0.5], "RPBE": [1.26, 1.36, -3.5, -1.2, 0.4], "bonds_at_the_saddle": "H–H 1.26 Å, H–I 1.77 Å", "log10_prefactor": 10.8}]}, "the_precursor_alone": {"about": "One dose and purge of the precursor on the clean face at 400 °C, in rev-vdW-DF2's simulation.", "gases_given_off_less_taken_up_per_nm2": {"I2(g)": 77000, "[CuI]3(g)": -51000, "[CuI]4(g)": -210, "I(g)": 13, "AlI3(g)": 10, "[CuI]2(g)": -0.29, "CuI(g)": -0.16}, "left_on_each_nm2": {"Cu*": 6.5, "I*": 5.3, "CuI*": 0.45}, "doubt": "For its gases to leave at 400 °C, the model's crowding has to weaken their binding: I2's by at least 1.2 eV. On a real face they may stay, or react in another way.", "one_of_its_routes": "[CuI]3(g) → 3 Cu(s) + 3/2 I2(g)", "steps": [{"step": "[CuI]3(g) → 3 CuI*", "values": "as above"}, {"step": "CuI* → Cu* + I*", "times": "3", "values": "as above"}, {"step": "2 I* → I2(g)", "times": "3/2", "values": "as above"}, {"step": "Cu* → Cu(s)", "times": "3", "values": "as above"}]}, "by_thermodynamics": {"about": "Each reactant's most favourable overall reaction by itself or with the film, whatever its rate, among the calculated solids and this network's gases, by rev-vdW-DF2's free energy at 300 °C.", "[CuI]3": {"reaction": "4 CuAl2(s) + [CuI]3(g) → AlI3(s) + 7 CuAl(s)", "electronic energy, and free energy at 200, 300 and 400 °C with each gas at 1 bar, in eV": {"rev-vdW-DF2": [-4.59, -3.45, -3.22, -3.0], "r²SCAN+rVV10": [-5.38, -4.24, -4.02, -3.8], "optB88-vdW": [-4.88, -3.74, -3.52, -3.29], "RPBE": [-2.66, -1.52, -1.29, -1.07]}, "agreement": "The functionals agree on the sign at 300 °C, where they differ by up to 2.73 eV, or 91% of its mean size."}, "AlCl3": {"reaction": "AlCl3(g) → 1/2 [AlCl3]2(g)", "electronic energy, and free energy at 200, 300 and 400 °C with each gas at 1 bar, in eV": {"rev-vdW-DF2": [-0.63, -0.22, -0.14, -0.06], "r²SCAN+rVV10": [-0.72, -0.3, -0.23, -0.15], "optB88-vdW": [-0.65, -0.24, -0.16, -0.08], "RPBE": [-0.46, -0.05, 0.03, 0.11]}, "agreement": "The functionals disagree on the sign at 300 °C, where they differ by up to 0.26 eV, or 186% of its mean size."}, "H2": "none"}, "decomposition_in_the_gas": {"method": "Single points in Gaussian bases in our DFT code, on PBE0-D3(BJ) structures, for the single steps that a search with the learned potential OrbMol-v2 found likeliest. Saddles have transition-state theory's rates, and bonds that break without one a ceiling, from rejoining at every collision. The rates are for 10 Pa of the vapour in 100 Pa of N2, and are forward ones alone, so less is lost where the products rejoin. Surfaces, chains and routes of several steps aren't counted, and can be far faster. Against 5 measured rates of silanes' and aluminium alkyls' eliminations at high pressure, the rates were off by a mean factor of 18.1 in ωB97M-V, 19.8 in PBE0-D3(BJ) and 86.0 in r²SCAN-D4. As free-energy barriers, in ωB97M-V, 8 differences between them of over 0.2 eV (0.68 on average) were 29% off, and 100% had the right sign. So ωB97M-V missed our pass mark (tenfold, with differences under 50% off and 85% right in sign). No transition metal's rate was checked, nor the slowing at low pressure. These rates aren't in the simulation.", "[CuI]3": {"fastest_at_400_°C": "CuI → Cu + I", "doubts": ["These are the rates of the route through single CuI alone, and neither the vapour's rate nor a ceiling on it: at 300 °C it's mostly oligomers, which may decompose far faster by themselves."], "log10 of the calculated channels' forward rate per second at 200, 300 and 400 °C": {"ωB97M-V": [-33.1, -24.8, -18.9], "PBE0-D3(BJ)": [-33.4, -25.0, -19.1], "r²SCAN-D4": [-36.4, -27.5, -21.3], "ωB97M(2)": [-36.5, -27.6, -21.3]}, "notes_on_the_results": {"doubts": ["The splitting of Cu2I2 or Cu3I3 or Cu4I4 isn't counted as decomposition. In ωB97M-V, under 0.1% of the formula units in 10 Pa are single CuI at 100 °C, and under 0.1% at 400 °C. The total lacks their reactions with each other, and the oligomers' own channels."]}}, "AlCl3": {"fastest_at_400_°C": "AlCl3 → AlCl2 + Cl", "log10 of a ceiling on the calculated channels' forward rate per second at 200, 300 and 400 °C": {"ωB97M-V": [-40.4, -30.4, -24.0], "PBE0-D3(BJ)": [-38.6, -28.8, -22.6], "r²SCAN-D4": [-38.8, -29.1, -22.9], "ωB97M(2)": [-39.3, -29.6, -23.4], "CCSD(T)": [-39.3, -29.6, -23.4]}, "notes_on_the_results": {"doubts": ["The splitting of Al2Cl6 isn't counted as decomposition. In ωB97M-V, 0.134% of the formula units in 10 Pa are single AlCl3 at 100 °C, and 99.8% at 400 °C. The total lacks their reactions with each other, and the oligomers' own channels."]}}, "H2": {"fastest_at_400_°C": "H2 → 2 H", "log10 of a ceiling on the calculated channels' forward rate per second at 200, 300 and 400 °C": {"ωB97M-V": [-39.8, -31.6, -25.8], "PBE0-D3(BJ)": [-38.0, -30.1, -24.5], "r²SCAN-D4": [-39.4, -31.3, -25.6], "ωB97M(2)": [-39.8, -31.6, -25.8], "CCSD(T)": [-40.2, -31.9, -26.1]}}}}, "simulated_growth": {"about": "Simulated every 25 °C. Growth is the metal's atoms a nm² in the last cycle, and counts from 0.15. It's unlimited, as in chemical vapour deposition, if it's over 30 or if a dose of the precursor by itself still deposits over a quarter as much after 200 to 1,900 s of it, on the shared steps, which lack any traps or routes that this cycle's add. That deposit may then still be changing, by tenfold or more. What one reactant deposits otherwise is named at about that share, and etching is a net loss of the metal. Such rates assume an endless supply of gas. Self-limited growth needn't be saturated, since the cycle may clear the residues that stop a reactant by itself. A window is where growth is self-limited, the metal's share of the deposit is within 9 at.% of the film's, the precursor doesn't go on depositing with its residues, and no foreign solid is named. One is named only if it's favoured at the end of every dose (in unlimited growth, of the precursor's), among the elements and the incomplete set of compounds, nearly all binary, that were calculated. The face also has to hold over one atom a nm² of each of its foreign elements, even if only in whole ligands, so a solid may be favoured within a window too. Of several, the one that gains most for each of its atoms is named, though another may be more stable. All four functionals put every checked deposition from a halide, a carbonyl or RuO4 too far uphill, by about half of its enthalpy's mean size, so a lack of growth, or etching, may be false even where they agree.", "doubt": "For this halide the functionals may err downhill. rev-vdW-DF2's enthalpy of 1/4 [CuI]4(g) → Cu(s) + 1/2 I2(g) at 25 °C is 0.16 eV, 62% under ωB97M-V's 0.42 (which uses the metal's measured sublimation), and optB88-vdW's is near it. So their growth, above all by the precursor alone, may be false or begin too cold. Any metal from the precursor by itself grows at this compound face's rates, though it would soon cover the face, so such growth may be false. In rev-vdW-DF2 CuI's dose is over 10,000 times its vapour pressure at 50 to 175 °C, so it would probably just condense there. The model doesn't let it, so any growth there may be false. Near or below the simulated amounts of Cu*, Cl* and I*, DFT's layers rebuild the face or react, so their saturation is unsure, and a real face may go on reacting.", "rev-vdW-DF2": {"outcomes": {"50 to 175 °C": "unlimited growth, off the film's composition, with solid CuI favoured", "200 to 650 °C": "unlimited growth, off the film's composition"}, "°C": [100, 150, 200, 250, 300, 350, 400], "Cu in a cycle": [14, 210, 1900, 11000, 44000, 130000, 150000], "Al in a cycle": [0, 0, 0, 0, 0, 0, 0], "Cu from the precursor alone": [14, 210, 1900, 11000, 44000, 130000, 150000]}, "r²SCAN+rVV10": {"outcomes": {"50 to 200 °C": "unlimited growth, off the film's composition, with solid CuI favoured", "225 to 650 °C": "unlimited growth, off the film's composition"}, "°C": [100, 150, 200, 250, 300, 350, 400], "Cu in a cycle": [68, 920, 7300, 37000, 140000, 240000, 240000], "Al in a cycle": [0, 0, 0, 0, 0, 0, 0], "Cu from the precursor alone": [68, 920, 7300, 37000, 140000, 240000, 240000]}, "optB88-vdW": {"outcomes": {"50 °C": "no growth of CuAl2", "75 to 200 °C": "unlimited growth, off the film's composition, with solid CuI favoured", "225 to 650 °C": "unlimited growth, off the film's composition"}, "°C": [100, 150, 200, 250, 300, 350, 400], "Cu in a cycle": [1.9, 39, 430, 2800, 13000, 41000, 78000], "Al in a cycle": [0, 0, 0, 0, 0, 0, 0], "Cu from the precursor alone": [1.9, 39, 430, 2800, 13000, 41000, 78000], "at_50_°C_where_the_cycles_give_no_growth": {"left_on_each_nm2": {"Cl*": 9.8, "Cu*": 6.5, "I*": 6.4}, "most_limiting_step": "2 I* → I2(g), in the dose and purge of [CuI]3. Its barrier on the bare face is 3.51 eV. Made ten times faster both ways, it raises the growth a few cycles later from 0.053 to 0.19, the most of 3 tried that pile up no residue. Over the last 20 of 200 more cycles the mean growth is 0.18 with that haste, and 0.039 without."}}, "RPBE": {"outcomes": {"50 to 200 °C": "no growth of CuAl2", "225 to 650 °C": "unlimited growth, off the film's composition"}, "°C": [100, 150, 200, 250, 300, 350, 400], "Cu in a cycle": [0, 0.011, 0.07, 0.43, 1.9, 6.4, 18], "Al in a cycle": [0, 0, 0, 0, 0, 0, 0], "Cu from the precursor alone": [0, 0.0066, 0.061, 0.38, 1.6, 5.8, 17], "earlier_cycles_that_did_grow_where_the_last_doesn't,_if_ten_or_more": {"50 °C": 14}, "at_200_°C_where_the_cycles_give_no_growth": {"left_on_each_nm2": {"Cu*": 6.5, "Cl*": 3.1, "I*": 2.1, "CuI*": 2.1}, "most_limiting_step": "2 I* → I2(g), in the dose and purge of [CuI]3. Its barrier on the bare face is 2.81 eV. Made ten times faster both ways, it raises the growth a few cycles later from 0.07 to 0.62, the most of 6 tried that pile up no residue. Over the last 20 of 200 more cycles the mean growth is 0.62 with that haste, and 0.07 without."}}, "rev-vdW-DF2, if every adsorbate crowds every other": {"50 to 125 °C": "unlimited growth, off the film's composition, with solid CuI favoured", "150 to 650 °C": "unlimited growth, off the film's composition"}, "rev-vdW-DF2, if a metal atom can join or leave the film with one halogen, as at a kink": {"50 to 175 °C": "unlimited growth, off the film's composition, with solid CuI favoured", "200 to 650 °C": "unlimited growth, off the film's composition"}}, "one_simulated_cycle": {"about": "Cycle 100 of rev-vdW-DF2's simulation at 50 °C, on each nm². Only the largest amounts are given.", "doses": [{"dose": "[CuI]3", "gases_given_off_less_taken_up": {"I2(g)": 0.19, "[CuI]3(g)": -0.13}, "left_after_its_purge": {"Cl*": 9.4, "Cu*": 6.5, "I*": 6.4, "H*": 0.16}, "change_in_solids": {"Cu(s)": 0.38}}, {"dose": "AlCl3", "gases_given_off_less_taken_up": {"AlCl3(g)": -0.0078, "AlCl2I(g)": 0.0078}, "left_after_its_purge": {"Cl*": 9.4, "Cu*": 6.5, "I*": 6.4, "H*": 0.16}, "change_in_solids": {}}, {"dose": "H2", "gases_given_off_less_taken_up": {}, "left_after_its_purge": {"Cl*": 9.4, "Cu*": 6.5, "I*": 6.4, "H*": 0.17}, "change_in_solids": {}}], "atoms_still_piling_up_in_each_cycle": {"Cl": 0.0078}}, "simulated_window_up_to_400_°C": {"rev-vdW-DF2": "none", "r²SCAN+rVV10": "none", "optB88-vdW": "none", "RPBE": "none", "agreement": "No functional has one.", "rev-vdW-DF2, if every adsorbate crowds every other": "none", "rev-vdW-DF2, if a metal atom can join or leave the film with one halogen, as at a kink": "none"}}